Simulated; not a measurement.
{"formula": "KIn(CO3)2", "space_group": "R-3", "property": "refractive index and optical absorption", "method": {"name": "r²SCAN by independent particles, moved to HSE06's gap, without excitons, local fields, phonons or spin–orbit coupling", "program": "dft", "known_error": "In our tests on 54 crystals with direct gaps over 1.2 eV, it missed the refractive index measured below the gap by 3% on average, while Abbe numbers were about a quarter too high, and absorption near the edge was often only half the measured."}, "notes": ["Local fields, which are strong in a molecule or a molecular ion, would lower the index most along its bonds, and can halve the birefringence, though they hardly changed a carbonate's.", "The remaining notes are on the crystal's structure and ground state.", "The gap in r²SCAN is typically 20 to 30% too narrow, by our tests."], "values": {"refractive_index_at_long_wavelengths": 1.62, "electronic_permittivity": 2.61, "refractive_index_at_589_nm": 1.63, "refractive_index_at_589_nm_by_polarisation": {"across c": 1.69, "along c": 1.51}, "birefringence_at_long_wavelengths": 0.169, "birefringence_at_589_nm": 0.179, "abbe_number": 56, "onset_of_direct_absorption_at_1_per_μm_eV": 6.13, "onset_above_band_gap_eV": 0.74, "onset_of_direct_absorption_at_10_per_μm_eV": 6.57, "direct_absorption_at_589_nm_per_μm": 0, "efficiency_of_an_ideal_solar_cell_0.5_μm_thick_by_direct_absorption_percent": 0.0}, "structure": {"cell": {"a": 4.963, "c": 18.552}, "sites": [["K", "3a", 0, 0, 0], ["In", "3b", 0, 0, 0.5], ["C", "6c", 0, 0, 0.2317], ["O", "18f", 0.0328, 0.2737, 0.2334]], "relaxed_in": "r²SCAN", "starting_structure": "a guess, made by putting other elements into another crystal's structure, and relaxing or resizing it with learned potentials"}, "ground_state": {"method": "r²SCAN", "program": "dft", "energy_above_hull_meV_per_atom": 0, "magnetic_order": "none"}, "notes_on_the_results": {"notes": ["Every transition is moved up by 1.27 eV, which makes the least direct gap 6.07 eV, as in HSE06. The band gap in HSE06 is 5.40 eV, and without phonons nothing is absorbed between the two.", "The transition across r²SCAN's least direct gap, at Γ, is weak: its Kane energy 2|p|²/m is 0.10 eV, as a mean over polarisations (0.00 across c and 0.29 along c). The first transition at that point whose mean Kane energy is 1 eV or more lies 0.52 eV higher.", "Some polarisation reaches 1 per μm at 6.07 eV, and at 6.50 eV all of them do, a spread of 0.43 eV. By axis, it is first reached at 6.50 eV across c and 6.07 eV along c.", "Up to 13 eV, the mean ε₂, smoothed by 0.1 eV, has peaks of 3.5 at 9.3 eV, 1.2 at 11.0 eV and 2.0 at 12.5 eV.", "The onsets share the error of HSE06's gap. In our tests on crystals other than halides to which it gave 4 to 6 eV, HSE06 missed 14 measured band gaps by 0.4 eV on average, nearly always too narrow, and 28 edges of absorption by as much, either way."]}, "run_times": {"this_property": ["HSE06 single point with band energies (10 atoms, 49 k-points, bands at 3 k-points): 9 s on 16 vCPUs (Intel Xeon).", "r²SCAN single point with independent-particle optics (10 atoms, 196 k-points, 63 bands, k·p interpolation between the k-points): 22 s on 4 vCPUs (Intel Xeon).", "r²SCAN single point with independent-particle optics (10 atoms, 196 k-points, 1 k-point for the optics, 19 empty bands): 12 s on 4 vCPUs (Intel Xeon).", "Together these used 4.7 vCPU-minutes."]}}